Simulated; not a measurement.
{"material": "amorphous SiO₂/largely crystalline HfO₂ with an oxide layer of 75% Sm and 25% Zr", "family": "dipole layers between amorphous silica and largely crystalline hafnia", "design": {"dopant": "Zr", "codopant": "Sm", "share": 75}, "added_cations_1e14_per_cm2": {"Sm": 5.44, "Zr": 1.81}, "method": "Learned potentials made this structure. NEP89 quenched the two films, and PET-MAD relaxed them, and then, with every mass set to 25 u, melted the middle of the stack at 5000 K, held it at 3200 K for 4.5 ps, cooled it to 1400 K in 9 ps and then to 100 K, and relaxed it. r²SCAN in our DFT code at 500 eV (PAW, Γ point, dipole correction) then relaxed it for up to 12 steps, towards 0.12 eV/Å. Atoms tagged 0 stayed where the potentials put them, and those tagged 2 moved as one body. The undoped stacks' and crystalline oxides' values were calculated beforehand in our DFT code, with the same PAW files. A threshold shift is the vacuum step of a blank, which is the same stack with a layer of HfO₂, less this stack's. The learned potential is poor for open 4f shells, so it melted Y in place of Sm, and only the DFT relaxation tells the two apart. There Sm is trivalent, with its 4f electrons held in the core, so their levels are left out of the gap.", "check_against_measurements": "This method missed its check: for six elements, differences between mean shifts were 0.32 V off, where 0.25 was allowed and predicting no change gives 0.44. That supports a large change's direction, and not its size. The other quantities are unchecked. No measured shift was compared for Sm. No measured shift was compared for Zr.", "limits": "There is no silicon channel, gate metal or fixed charge, and the layer was put at the interface by hand. The potentials have no explicit long-range electrostatics. PET-MAD's energies favour large dipoles more than r²SCAN's do, so it probably exaggerates differences between layers. The slab's free faces can set its gap. The melt's height is fixed by an assumed volume for each oxide, which the added thickness mostly repeats.", "note": "This is one small glass. Its step scatters from glass to glass by 0.6 to 1.2 V, depending on the layer, so only the mean of many is a prediction. A state's shares are as our DFT code divides it among the atoms, and another division would give other shares.", "caution": "Some of these results are doubtful; see the notes after them.", "zero_of_the_shifts": "The blank only adds HfO₂ to HfO₂, which should shift nothing, yet its vacuum step lies 0.26 ± 0.05 V from that of the stack with no layer, for an unknown cause. So the zero of these shifts is unsure by about that much, and those from the blank were mostly more negative than the measured ones.", "threshold_shift_of_all_cells_V": {"mean": -0.406, "standard_error": 0.067, "cells": 128, "mean_from_the_stack_with_no_layer": -0.142}, "r2SCAN": {"vacuum_step_hafnia_less_silica_eV": -0.786, "slab_gap_eV": 4.213, "highest_filled_state_shares": {"O": 0.95, "Si": 0.0, "Hf": 0.05, "Zr": 0.0, "Sm": 0.0}, "lowest_empty_state_shares": {"O": 0.46, "Si": 0.01, "Hf": 0.15, "Zr": 0.28, "Sm": 0.1}, "threshold_shift_V": -0.858, "largest_force_left_eV_per_angstrom": 1.162, "dopants": {"Sm": {"effective_coordination_number": 5.92, "oxygen_bond_angstrom": 2.365, "share_of_its_oxygens_on_Si": 0.61, "share_of_its_oxygens_on_Hf": 0.42}, "Zr": {"effective_coordination_number": 4.33, "oxygen_bond_angstrom": 2.02, "share_of_its_oxygens_on_Si": 0.4, "share_of_its_oxygens_on_Hf": 0.5}}, "Si_O_Si_bridges": 40, "oxygens_on_one_Si": 16, "O_O_bonds": 0}, "structure_from_the_learned_potentials": {"cell_angstrom": [10.5, 10.5, 29.0], "elements": "O Si Si O O Si Si O O Si O O Si O O O O O Si O O O O O O O O O Si O O Si O O O Si Si O O O Si O O O Si O O Si O O Si Si Si O Si O O O O Si O O Si Si Si O Si Si O O O O O O Hf O Hf Hf O O O O Hf Hf O Hf O O O O O O Hf Hf O O Hf Hf O O Hf O O Hf Hf O O O O Hf Hf O O Hf O O Hf O O O O O Hf O O Hf O Hf O Hf O O O O Hf O O O Hf O O O O Hf O O O O O O O Zr O O Zr Sm Sm O Sm O Sm Sm O Sm O", "tags": "011101000001011010001111010101010000000011110111101000111001010111011001112211222121221112221211221122122221111211211122121212111222221211221121111111111111111111111", "positions_angstrom": [[0.079, 10.281, 7.571], [5.657, 2.925, 14.236], [8.309, 5.015, 10.153], [1.141, 3.701, 9.745], [1.404, 2.57, 7.367], [6.977, 3.323, 9.037], [5.028, 10.358, 6.935], [2.867, 2.865, 5.257], [10.083, 4.404, 7.591], [9.795, 4.608, 5.979], [2.537, 8.238, 8.339], [2.494, 10.477, 12.67], [1.362, 2.436, 5.746], [7.767, 9.179, 14.531], [1.967, 9.936, 10.159], [9.0, 10.304, 5.412], [8.88, 6.334, 9.392], [5.268, 10.115, 8.514], [1.043, 3.939, 8.167], [8.203, 4.44, 5.628], [8.874, 8.996, 8.911], [8.61, 4.935, 11.691], [0.472, 2.312, 11.856], [0.417, 7.86, 10.148], [4.459, 1.349, 6.632], [10.356, 10.45, 12.702], [0.972, 0.906, 5.355], [5.252, 7.914, 9.878], [0.024, 10.211, 5.933], [2.443, 3.893, 12.133], [4.045, 9.175, 6.402], [2.93, 0.242, 11.148], [6.815, 3.069, 7.411], [0.403, 8.743, 5.412], [2.076, 5.134, 7.772], [9.358, 0.05, 8.623], [3.682, 5.298, 7.994], [0.218, 3.483, 5.219], [10.279, 6.094, 5.529], [7.656, 1.917, 5.292], [4.28, 6.84, 10.6], [2.017, 9.156, 18.078], [8.559, 3.512, 9.442], [2.807, 1.791, 10.65], [0.621, 7.326, 6.152], [4.006, 5.484, 9.602], [4.487, 10.292, 11.009], [5.568, 9.494, 9.965], [6.908, 9.944, 10.662], [2.228, 7.192, 5.942], [1.226, 10.091, 13.637], [4.264, 2.882, 6.103], [7.805, 0.562, 6.157], [8.265, 0.832, 7.702], [9.853, 1.091, 11.616], [6.095, 2.464, 10.111], [6.664, 4.874, 9.703], [6.435, 10.212, 6.153], [4.238, 3.925, 7.36], [7.943, 7.686, 15.068], [4.31, 6.599, 7.24], [2.849, 7.543, 10.849], [3.308, 7.849, 6.95], [1.749, 2.96, 11.029], [1.913, 8.358, 9.825], [9.79, 0.75, 10.024], [7.058, 3.302, 5.84], [9.759, 7.637, 9.033], [4.861, 6.22, 11.926], [5.545, 3.432, 5.223], [0.199, 7.421, 7.737], [8.439, 1.503, 12.238], [9.763, 9.09, 18.371], [6.977, 7.328, 19.902], [4.196, 3.841, 22.256], [0.314, 3.844, 23.73], [5.876, 9.056, 19.636], [3.163, 7.429, 18.193], [5.611, 5.596, 21.773], [3.081, 5.591, 21.968], [2.755, 0.34, 23.778], [9.988, 2.678, 14.581], [6.859, 2.09, 23.356], [0.503, 5.518, 19.688], [8.333, 5.591, 21.968], [6.86, 9.089, 23.356], [10.022, 2.635, 17.946], [1.762, 0.367, 19.99], [9.747, 3.82, 20.144], [8.005, 7.339, 23.78], [5.564, 3.844, 23.728], [5.608, 2.094, 21.77], [0.459, 1.788, 16.318], [1.61, 9.088, 23.357], [4.491, 9.096, 18.116], [7.411, 2.07, 18.116], [1.61, 5.59, 23.358], [4.197, 7.341, 22.257], [8.908, 7.575, 16.409], [9.727, 5.62, 18.158], [1.61, 2.09, 23.356], [0.314, 0.344, 23.729], [4.524, 3.868, 20.084], [9.447, 3.841, 22.256], [9.446, 7.342, 22.256], [0.313, 7.345, 23.732], [0.359, 2.095, 21.772], [0.474, 5.179, 14.103], [9.702, 0.582, 19.982], [8.489, 7.419, 18.459], [5.724, 5.574, 19.647], [3.082, 9.09, 21.968], [1.737, 3.963, 19.243], [8.403, 3.914, 18.224], [8.005, 0.34, 23.779], [1.852, 1.624, 17.817], [8.414, 0.262, 18.385], [6.63, 1.624, 14.324], [2.755, 7.338, 23.78], [3.082, 2.092, 21.967], [1.911, 3.301, 15.766], [8.332, 9.091, 21.968], [3.256, 0.256, 18.573], [2.756, 3.84, 23.781], [9.742, 7.312, 20.156], [9.446, 0.342, 22.255], [7.268, 9.102, 18.082], [5.891, 2.135, 19.62], [7.02, 3.912, 19.746], [4.195, 0.342, 22.255], [5.563, 0.345, 23.729], [0.361, 5.595, 21.773], [8.332, 2.092, 21.966], [5.563, 7.344, 23.731], [0.701, 9.05, 19.674], [0.36, 9.094, 21.772], [4.458, 0.286, 20.171], [6.935, 0.329, 19.88], [6.86, 5.59, 23.357], [5.61, 9.094, 21.773], [4.413, 7.256, 20.018], [4.574, 5.561, 17.786], [8.006, 3.84, 23.78], [0.642, 2.162, 19.633], [4.487, 1.909, 18.135], [4.958, 3.561, 15.588], [4.737, 2.478, 12.935], [8.849, 6.737, 14.114], [7.865, 4.217, 16.143], [1.11, 8.627, 14.219], [7.117, 5.723, 18.012], [6.152, 5.232, 16.241], [6.442, 4.22, 13.572], [9.333, 0.576, 16.488], [1.279, 3.485, 13.922], [3.243, 3.642, 17.578], [8.656, 4.632, 13.822], [2.079, 6.525, 16.822], [0.424, 6.997, 15.416], [1.274, 0.699, 14.814], [6.321, 1.089, 11.89], [5.071, 4.194, 11.546], [6.509, 6.924, 15.358], [8.54, 0.62, 14.474], [1.743, 7.172, 19.626]]}, "structure_after_r2SCAN": {"cell_angstrom": [10.5, 10.5, 29.0], "elements": "O Si Si O O Si Si O O Si O O Si O O O O O Si O O O O O O O O O Si O O Si O O O Si Si O O O Si O O O Si O O Si O O Si Si Si O Si O O O O Si O O Si Si Si O Si Si O O O O O O Hf O Hf Hf O O O O Hf Hf O Hf O O O O O O Hf Hf O O Hf Hf O O Hf O O Hf Hf O O O O Hf Hf O O Hf O O Hf O O O O O Hf O O Hf O Hf O Hf O O O O Hf O O O Hf O O O O Hf O O O O O O O Zr O O Zr Sm Sm O Sm O Sm Sm O Sm O", "tags": "011101000001011010001111010101010000000011110111101000111001010111011001112211222121221112221211221122122221111211211122121212111222221211221121111111111111111111111", "positions_angstrom": [[0.079, 10.281, 7.571], [5.814, 3.231, 14.384], [8.107, 5.101, 9.962], [1.188, 3.719, 9.728], [1.404, 2.57, 7.367], [6.988, 3.229, 9.025], [5.028, 10.358, 6.935], [2.867, 2.865, 5.257], [10.083, 4.404, 7.591], [9.795, 4.608, 5.979], [2.537, 8.238, 8.339], [2.6, 10.675, 12.698], [1.362, 2.436, 5.746], [7.402, 9.69, 13.733], [2.001, 9.966, 10.196], [9.0, 10.304, 5.412], [8.837, 6.389, 9.323], [5.268, 10.115, 8.514], [1.043, 3.939, 8.167], [8.203, 4.44, 5.628], [8.868, 9.013, 8.906], [7.991, 5.096, 11.545], [0.6, 2.412, 11.777], [0.417, 7.9, 10.131], [4.459, 1.349, 6.632], [10.464, 10.553, 12.556], [0.972, 0.906, 5.355], [5.226, 7.918, 9.827], [0.024, 10.211, 5.933], [2.624, 4.019, 11.962], [4.045, 9.175, 6.402], [3.006, 0.28, 11.139], [6.815, 3.069, 7.411], [0.403, 8.743, 5.412], [2.076, 5.134, 7.772], [9.358, 0.05, 8.623], [3.682, 5.298, 7.994], [0.218, 3.483, 5.219], [10.279, 6.094, 5.529], [7.656, 1.917, 5.292], [4.262, 6.86, 10.584], [1.965, 9.798, 17.73], [8.555, 3.579, 9.432], [2.943, 1.82, 10.598], [0.621, 7.326, 6.152], [3.972, 5.517, 9.596], [4.53, 10.251, 11.025], [5.599, 9.483, 9.945], [6.959, 9.871, 10.626], [2.228, 7.192, 5.942], [1.279, 10.359, 13.611], [4.264, 2.882, 6.103], [7.805, 0.562, 6.157], [8.265, 0.832, 7.702], [9.947, 1.235, 11.522], [6.246, 2.368, 10.181], [6.549, 4.848, 9.372], [6.435, 10.212, 6.153], [4.238, 3.925, 7.36], [7.717, 8.289, 14.513], [4.31, 6.599, 7.24], [2.84, 7.568, 10.862], [3.308, 7.849, 6.95], [1.896, 2.993, 10.96], [1.924, 8.388, 9.831], [9.837, 0.814, 9.963], [7.058, 3.302, 5.84], [9.762, 7.668, 9.02], [4.867, 6.296, 11.912], [5.545, 3.432, 5.223], [0.199, 7.421, 7.737], [8.56, 1.69, 12.167], [9.702, 9.773, 17.988], [6.942, 8.084, 19.529], [4.18, 4.592, 21.874], [0.299, 4.595, 23.348], [5.835, 9.821, 19.29], [3.116, 8.118, 18.094], [5.596, 6.347, 21.391], [3.066, 6.342, 21.586], [2.74, 1.091, 23.396], [10.119, 3.276, 14.318], [6.844, 2.841, 22.974], [0.591, 6.365, 19.141], [8.318, 6.342, 21.586], [6.845, 9.841, 22.974], [10.131, 3.542, 17.556], [1.753, 1.096, 19.636], [9.704, 4.681, 19.714], [7.99, 8.091, 23.398], [5.549, 4.595, 23.346], [5.593, 2.845, 21.388], [0.524, 2.505, 16.069], [1.595, 9.84, 22.975], [4.44, 9.776, 17.79], [7.477, 2.82, 17.861], [1.595, 6.341, 22.976], [4.182, 8.092, 21.875], [8.615, 8.574, 15.894], [9.667, 6.498, 17.628], [1.595, 2.841, 22.974], [0.299, 1.095, 23.347], [4.495, 4.629, 19.63], [9.432, 4.592, 21.874], [9.431, 8.094, 21.874], [0.298, 8.097, 23.35], [0.344, 2.846, 21.39], [0.494, 5.818, 13.838], [9.717, 1.267, 19.641], [8.381, 8.181, 18.068], [5.744, 6.311, 19.274], [3.067, 9.841, 21.586], [1.736, 4.624, 19.208], [8.421, 4.667, 17.955], [7.99, 1.091, 23.396], [1.885, 2.378, 17.542], [8.378, 0.974, 18.136], [7.002, 2.124, 14.558], [2.74, 8.089, 23.398], [3.066, 2.844, 21.585], [2.04, 3.923, 15.432], [8.317, 9.843, 21.586], [3.243, 0.946, 18.234], [2.741, 4.591, 23.399], [9.691, 7.999, 19.73], [9.431, 1.093, 21.873], [7.182, 9.889, 17.737], [5.902, 2.861, 19.284], [6.989, 4.672, 19.431], [4.18, 1.093, 21.873], [5.548, 1.096, 23.347], [0.346, 6.346, 21.391], [8.317, 2.843, 21.584], [5.548, 8.095, 23.349], [0.633, 9.837, 19.329], [0.345, 9.845, 21.39], [4.435, 0.966, 19.818], [6.915, 1.067, 19.608], [6.846, 6.341, 22.975], [5.596, 9.845, 21.391], [4.396, 7.987, 19.69], [4.574, 6.403, 17.399], [7.991, 4.591, 23.398], [0.65, 2.942, 19.312], [4.522, 2.525, 17.849], [5.039, 3.973, 15.648], [4.996, 2.562, 13.098], [8.768, 7.248, 13.843], [7.915, 4.926, 15.899], [1.187, 8.947, 14.312], [7.092, 6.445, 17.643], [6.113, 5.832, 15.885], [6.359, 4.658, 13.72], [9.424, 1.349, 16.417], [1.339, 4.148, 13.656], [3.232, 4.432, 17.46], [8.626, 5.02, 13.679], [1.752, 6.711, 17.405], [0.136, 7.381, 15.485], [1.061, 1.054, 14.695], [6.441, 0.827, 12.208], [5.336, 4.228, 11.544], [6.337, 7.487, 14.877], [8.838, 0.842, 14.406], [1.751, 8.059, 19.581]]}, "notes_on_the_results": {"known_limit": "Where our DFT code holds a lanthanide's 4f shell in the core, it uses pslibrary's PAW files with an added f projector. That projector was set by agreement with VASP, so a repeat in VASP isn't wholly independent. "}, "run_times": ["melt and quench of 2 cells with the learned potential PET-MAD, 64 runs (165 atoms): 2,221 to 6,675 s each on 4 vCPUs (AMD EPYC, Intel Xeon).", "r²SCAN relaxation in our DFT code, 128 runs (165 atoms): 161 to 1,222 s each on 16 vCPUs (AMD EPYC, Intel Xeon).", "HSE06 single point in our DFT code, 4 runs (165 atoms): 526 to 1,057 s each on 16 vCPUs (AMD EPYC, Intel Xeon)."]}